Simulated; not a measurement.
{"formula": "C6H14F4HfN2O2", "space_group": "C2/c", "property": "Bader charges", "method": {"name": "r²SCAN+rVV10, with Bader's analysis of the density", "program": "our DFT code", "known_error": "In our tests on over 100 crystals, our DFT code's and VASP's mean charges of an element differed by 0.01 e in the median, and by about 0.3 e at most, in perchlorates, where our DFT code's match a calculation with all the electrons."}, "notes": ["Sites are numbered by element in the order of the structure's list, and are given only where an element's atoms differ by 0.05 e or more.", "A Bader charge is not an oxidation state: in a salt it's usually smaller, and in an alloy it also counts how the atoms share the space.", "Our own script averages the atoms' charges, and gives any maximum of the density on a bond between two like atoms of a non-metal or metalloid to those atoms.", "The values leave out spin–orbit coupling.", "The remaining notes are on the crystal's structure and ground state.", "In a crystal of molecules, the gap in r²SCAN+rVV10 was typically 35 to 45% narrower than by G₀W₀ in our tests."], "structure": {"cell": {"a": 13.835, "b": 6.849, "c": 11.31, "beta": 99.86}, "sites": [["N", "8f", 0.1418, 0.0803, 0.017], ["H", "8f", 0.017, 0.2441, 0.0101], ["H", "8f", 0.0742, 0.0674, 0.1691], ["H", "8f", 0.1407, 0.146, 0.6409], ["H", "8f", 0.205, 0.1293, 0.4198], ["H", "8f", 0.2046, 0.0686, 0.1982], ["H", "8f", 0.2117, 0.4992, 0.4703], ["H", "8f", 0.2363, 0.1157, 0.8927], ["Hf", "4e", 0, 0.5076, 0.25], ["C", "8f", 0.0752, 0.2, 0.9614], ["C", "8f", 0.1398, 0.0134, 0.1386], ["C", "8f", 0.2231, 0.0127, 0.9611], ["O", "8f", 0.0779, 0.2632, 0.857], ["F", "8f", 0.0744, 0.3099, 0.3531], ["F", "8f", 0.0995, 0.4664, 0.6447]], "relaxed_in": "r²SCAN+rVV10", "starting_structure": "a measured one from the Crystallography Open Database"}, "values": {"mean_charges_e": {"N": -1.32, "H": 0.09, "Hf": 2.86, "C": 0.7, "O": -1.29, "F": -0.77}, "charges_of_unlike_sites_e": {"H1": 0.15, "H2": 0.07, "H3": 0.09, "H4": 0.09, "H5": 0.06, "H6": 0.08, "H7": 0.07, "C1": 1.48, "C2": 0.31, "C3": 0.3}, "mean_basin_volumes_Å3": {"N": 11.0, "H": 5.9, "Hf": 9.9, "C": 8.1, "O": 15.6, "F": 17.1}}, "ground_state": {"method": "r²SCAN+rVV10", "program": "our DFT code", "energy_above_hull_meV_per_atom": 142, "magnetic_order": "none"}, "notes_on_the_results": {"notes": ["The remaining notes are on the crystal's structure and ground state.", "Its volume ends 6% smaller than in the measured structure from which it began. The calculation leaves out thermal and zero-point expansion."]}, "run_times": {"this_property": ["Our DFT code, r²SCAN+rVV10 single point with Bader charges (58 atoms, 100 k-points): 38 s on 16 vCPUs (Intel Xeon)."]}}